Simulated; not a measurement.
{"material": "amorphous B₆₇Al₁₈Si₁₅ oxide", "family": "silicate glasses and oxynitrides", "design": {"base": "B", "second": "Si", "second_percent": 15, "third": "Al", "third_percent": 18, "fourth": null, "fourth_percent": 0, "nitrogen": 0}, "nominal_atomic_percent": {"Al": 6.99, "B": 26.02, "O": 61.17, "Si": 5.83}, "method": "One cell of this glass, which learned potentials quenched from the melt and DFT then relaxed. One cell's values scatter about the glass's. Springs kept the hot anions from pairing. So fast a quench leaves more disorder than a real glass has, and the composition may really crystallise or unmix. VASP then calculated the cells in r²SCAN+rVV10 at one k-point, without spin. A cell counts as relaxed if no force is over 0.15 eV/Å. A learned potential proposes how the ions follow a strain or a field, and directions in which it slides are pinned. That can leave one cell's modulus a fifth too high. The moduli are Voigt's averages, an upper bound. Neighbours are counted within 1.32 times the cation's usual distance to its three nearest anions, and their means are over the cations. The mean bond length averages each kind of bond's median. The formation energy is from the elements' crystals and molecules, whose runs had their own cutoff and k-meshes, with no correction. The electrons' responses are plain r²SCAN's. The spectrum is of independent electrons on a finer mesh, with the empty bands raised by HSE06's shift. Tauc's line is fitted where α is 30,000 to 200,000 per cm, and no gap is given where it ends well below the cells' lowest transitions. The index is at 633 nm, from ε∞ in a finite field, with that spectrum's dispersion.", "check_against_measurements": {"summary": "Against measurements on dense films and bulk glasses of oxides and oxynitrides, this method's mean error, and its root-mean-square error in a change, were: density 1% low and 5% (45 cases); Young's modulus 18% low and 21% (29 cases); index 1% high and 3% (34 cases); dielectric constant κ 3% low and 37% (76 cases); Tauc gap 13% low and 23% (31 cases, and 1 with no value). Over amorphous materials of all sorts, they were 1% high and 2% for 50 bond lengths, and 1% high and 13% for 53 coordination numbers. No formation energy or thermal conductivity was compared.", "properties": {"density": {"bar": "met", "least_change_taken_as_resolved": "12%"}, "Young's modulus": {"bar": "missed, with an error in a change of 21% (23% among films), against a bar of 11% and 64% for predicting no change", "least_change_taken_as_resolved": "26%"}, "refractive index": {"bar": "missed, with an error in a change of 4.1% among films, against a bar of 3.5% and 19% for predicting no change", "least_change_taken_as_resolved": "7%"}, "dielectric constant κ": {"bar": "missed, with an error in a change of 37% (45% among films), against a bar of 15% and 90% for predicting no change", "least_change_taken_as_resolved": "57%"}, "Tauc gap": {"bar": "missed, with an error in a change of 23%, against a bar of 9% and 39% for predicting no change", "least_change_taken_as_resolved": "26%"}, "mean bond length": {"bar": "missed, with an error in a change of 2.7% among films, against a bar of 2% and 22% for predicting no change", "least_change_taken_as_resolved": "4%"}, "mean coordination number": {"bar": "missed, with an error in a change of 13% (15% among films), against a bar of 10% and 69% for predicting no change", "least_change_taken_as_resolved": "17%"}}}, "atoms_in_the_cell": {"Al": 7, "B": 27, "O": 63, "Si": 6}, "density_g_per_cm3": 1.993, "youngs_modulus_gpa": 30.445, "mean_coordination": 3.375, "mean_bond_length_angstrom": 1.504, "formation_energy_ev_per_atom": -2.68, "static_dielectric_constant": 4.034, "refractive_index": 1.469, "tauc_gap_ev": 7.467, "bulk_modulus_gpa": 22.285, "shear_modulus_gpa": 11.965, "electronic_dielectric_constant": 2.134, "hse06_gap_between_levels_at_gamma_ev": 6.744, "failures": [], "structure_from_the_learned_potential": {"cubic_cell_side_angstrom": 11.108, "positions_angstrom": {"Al": [[5.169, 10.372, 0.082], [11.08, 10.061, 2.502], [0.995, 0.015, 5.296], [6.026, 2.439, 10.57], [5.178, 7.845, 9.138], [8.361, 3.834, 6.424], [9.679, 0.805, 4.871]], "B": [[0.533, 5.708, 10.754], [8.98, 0.211, 1.256], [5.491, 8.944, 2.677], [7.461, 1.702, 8.094], [3.833, 10.259, 8.878], [8.387, 4.638, 2.914], [6.631, 3.582, 1.532], [7.272, 0.394, 10.55], [0.711, 8.05, 10.227], [3.083, 9.854, 6.601], [5.448, 9.241, 6.579], [1.796, 3.532, 2.69], [7.578, 8.945, 9.853], [7.661, 6.675, 1.667], [10.495, 0.315, 7.762], [4.137, 3.546, 6.619], [10.022, 9.471, 9.264], [4.516, 6.921, 6.529], [5.934, 4.95, 5.702], [7.416, 10.814, 6.274], [4.251, 3.904, 2.23], [2.582, 10.571, 1.329], [9.461, 2.919, 4.13], [2.501, 5.633, 6.825], [0.328, 3.567, 0.604], [9.172, 8.324, 2.311], [1.372, 2.765, 4.982]], "O": [[4.087, 2.302, 7.185], [0.164, 9.198, 9.738], [5.169, 3.807, 5.783], [6.829, 7.871, 9.56], [6.109, 9.788, 3.602], [4.06, 6.621, 9.528], [6.374, 6.324, 1.338], [11.097, 6.891, 10.325], [7.147, 3.466, 0.303], [1.663, 3.717, 4.038], [5.37, 9.271, 1.393], [10.688, 0.514, 6.391], [1.755, 1.479, 4.827], [0.397, 3.825, 8.601], [4.601, 2.882, 9.721], [8.93, 8.901, 9.806], [10.475, 8.464, 2.099], [7.248, 4.901, 5.634], [8.065, 0.038, 2.34], [7.3, 3.839, 2.684], [6.723, 9.654, 6.512], [8.879, 2.495, 5.343], [5.307, 6.192, 5.773], [2.945, 9.795, 7.97], [10.853, 4.726, 0.128], [3.192, 6.831, 6.721], [10.807, 1.247, 8.685], [4.48, 5.135, 2.816], [10.853, 10.613, 4.162], [1.91, 5.509, 10.738], [2.043, 8.085, 10.565], [9.775, 4.716, 6.848], [7.624, 0.639, 7.191], [7.602, 2.962, 7.74], [3.762, 6.827, 1.001], [9.909, 10.253, 8.134], [8.067, 10.929, 5.0], [4.269, 0.422, 8.977], [10.277, 11.1, 1.403], [4.474, 9.387, 9.742], [0.7, 3.536, 1.906], [1.717, 10.175, 2.148], [6.9, 10.118, 10.219], [5.272, 3.232, 1.616], [8.504, 5.874, 2.374], [9.385, 4.215, 3.721], [0.475, 2.49, 10.89], [8.509, 0.566, 0.03], [6.059, 0.803, 0.216], [1.157, 5.678, 6.892], [8.206, 7.896, 1.388], [2.175, 1.921, 9.003], [3.485, 10.965, 0.556], [0.695, 3.152, 6.109], [2.044, 9.895, 5.797], [8.611, 8.827, 3.504], [4.393, 9.909, 6.095], [7.102, 1.406, 9.399], [3.17, 4.449, 6.963], [5.066, 7.718, 3.144], [5.173, 8.008, 7.276], [10.079, 1.901, 3.534], [3.029, 3.35, 2.118]], "Si": [[0.668, 2.4, 9.287], [2.973, 6.739, 10.707], [4.922, 6.504, 2.064], [0.187, 4.36, 7.074], [7.674, 10.129, 3.514], [3.746, 1.967, 8.737]]}}, "structure_relaxed_by_dft": {"cubic_cell_side_angstrom": 11.134, "positions_angstrom": {"Al": [[5.19, 10.402, 0.082], [11.106, 10.096, 2.489], [0.975, 11.089, 5.314], [6.02, 2.455, 10.565], [5.228, 7.865, 9.179], [8.379, 3.812, 6.42], [9.705, 0.791, 4.879]], "B": [[0.55, 5.74, 10.782], [8.988, 0.264, 1.279], [5.503, 8.99, 2.695], [7.486, 1.699, 8.109], [3.847, 10.272, 8.892], [8.409, 4.651, 2.933], [6.645, 3.603, 1.508], [7.282, 0.425, 10.593], [0.741, 8.092, 10.279], [3.069, 9.811, 6.606], [5.449, 9.234, 6.588], [1.797, 3.518, 2.711], [7.622, 8.99, 9.928], [7.67, 6.694, 1.687], [10.506, 0.331, 7.78], [4.123, 3.548, 6.621], [10.075, 9.519, 9.336], [4.549, 6.918, 6.563], [5.94, 4.918, 5.689], [7.445, 10.837, 6.3], [4.274, 3.94, 2.263], [2.58, 10.592, 1.287], [9.495, 2.909, 4.129], [2.508, 5.646, 6.816], [0.335, 3.58, 0.602], [9.193, 8.362, 2.264], [1.366, 2.718, 5.021]], "O": [[4.069, 2.308, 7.196], [0.196, 9.252, 9.812], [5.134, 3.798, 5.748], [6.874, 7.919, 9.612], [6.13, 9.827, 3.625], [4.099, 6.65, 9.574], [6.379, 6.345, 1.364], [0.012, 6.931, 10.357], [7.128, 3.502, 0.26], [1.643, 3.659, 4.062], [5.389, 9.32, 1.408], [10.695, 0.472, 6.397], [1.743, 1.426, 4.883], [0.434, 3.874, 8.614], [4.586, 2.88, 9.727], [8.975, 8.98, 9.889], [10.5, 8.508, 2.059], [7.254, 4.832, 5.588], [8.07, 0.095, 2.368], [7.357, 3.826, 2.646], [6.7, 9.716, 6.535], [8.909, 2.474, 5.346], [5.364, 6.185, 5.837], [2.97, 9.791, 7.982], [10.903, 4.762, 0.151], [3.214, 6.84, 6.717], [10.784, 1.325, 8.65], [4.511, 5.165, 2.868], [10.87, 10.624, 4.157], [1.929, 5.535, 10.749], [2.078, 8.114, 10.62], [9.796, 4.689, 6.844], [7.691, 0.628, 7.218], [7.605, 2.958, 7.734], [3.775, 6.827, 1.025], [9.966, 10.294, 8.202], [8.095, 10.939, 5.018], [4.257, 0.42, 8.973], [10.281, 0.013, 1.419], [4.517, 9.416, 9.758], [0.718, 3.509, 1.9], [1.706, 10.219, 2.109], [6.929, 10.162, 10.298], [5.284, 3.274, 1.626], [8.494, 5.918, 2.455], [9.412, 4.207, 3.727], [0.454, 2.517, 10.889], [8.507, 0.637, 0.061], [6.04, 0.835, 0.205], [1.16, 5.679, 6.841], [8.228, 7.895, 1.356], [2.152, 1.902, 9.007], [3.491, 10.977, 0.52], [0.704, 3.128, 6.152], [2.005, 9.854, 5.829], [8.619, 8.879, 3.448], [4.367, 9.826, 6.065], [7.111, 1.415, 9.416], [3.179, 4.466, 6.991], [5.072, 7.759, 3.161], [5.212, 8.008, 7.314], [10.126, 1.891, 3.545], [3.045, 3.396, 2.161]], "Si": [[0.655, 2.429, 9.286], [3.002, 6.758, 10.749], [4.933, 6.531, 2.097], [0.191, 4.365, 7.074], [7.69, 10.181, 3.521], [3.727, 1.959, 8.746]]}}, "run_times": ["melt and quench on the learned potential PET-MAD-S 1.6 (with VASP's single points, to correct its pressure), 6 runs (98 to 103 atoms): 5,792 to 7,623 s each on 4 vCPUs (AMD EPYC).", "r²SCAN+rVV10 relaxation in VASP, 6 runs (98 to 103 atoms): 143 to 897 s each on 16 vCPUs (AMD EPYC, Intel Xeon).", "r²SCAN response to a field in VASP, 4 runs (98 to 103 atoms): 638 to 2,216 s each on 16 vCPUs (AMD EPYC, Intel Xeon).", "r²SCAN+rVV10 force constants in VASP, 4 runs (98 to 103 atoms): 588 to 856 s each on 16 vCPUs (AMD EPYC).", "r²SCAN+rVV10 elastic constants in VASP, 5 runs (98 to 103 atoms): 540 to 986 s each on 16 vCPUs (AMD EPYC, Intel Xeon).", "HSE06 levels in VASP, 4 runs (98 to 103 atoms): 95 to 219 s each on 16 vCPUs (AMD EPYC).", "r²SCAN optical spectrum in VASP, 4 runs (98 to 103 atoms): 256 to 648 s each on 16 vCPUs (AMD EPYC, Intel Xeon).", "r²SCAN+rVV10 elastic constants in VASP, with no result: 823 s on 16 vCPUs (Intel Xeon)."]}